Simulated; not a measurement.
{"formula": "C7H5N3O6", "space_group": "P-1", "property": "orbital make-up of the electronic states", "method": {"name": "r²SCAN+rVV10, with Löwdin's projections of the states", "program": "our DFT code", "known_error": "In our tests on 61 crystals, our DFT code and VASP agreed within 0.05 eV on a centre and 1 point on a share nine times in ten, but another choice of orbitals often changes a share by 10 to 60% of itself, and typically moves a centre by 0.1 eV, or by 0.3 for an early metal's d and 0.7 for a metal's p."}, "notes": ["Our DFT code projects the states on free atoms' orbitals, made orthogonal by Löwdin's method, and our own script averages over energy, so counts and shares are approximate.", "A shell's centre is the mean energy of the middle 80% of its filled states, over all its element's atoms, and its marks are the means around their 10% and 90% points. Its count includes its share of the bonds, so a formally empty shell has one too.", "What a shell has below the lowest energy that is counted, as in the 2s bands of N, O and F, is left out, so its count can be short.", "Energies are from the valence-band top, and states are counted down to −12 eV. A shell may have gaps between its marks, so its centre is a mean and needn't be a level. Weight in a distant band can pull a mark far out, and the centre too.", "The shares of the highest filled and the lowest empty state are means over any states that are degenerate with them. Those within 0.3 eV can differ, since a flatter band nearby can outweigh that state.", "The rest of the states lies in shells that aren't named, such as most elements' outer s, or in no orbital, as between the atoms.", "The remaining notes are on the crystal's structure and ground state.", "In a crystal of molecules, the gap in r²SCAN+rVV10 was typically 35 to 45% narrower than by G₀W₀ in our tests."], "values": {"filled_shells": {"C 2p": {"electrons_per_atom": 2.8, "centre_eV": -4.28, "lower_mark_eV": -9.4, "upper_mark_eV": -0.6}, "H 1s": {"electrons_per_atom": 0.7, "centre_eV": -4.5, "lower_mark_eV": -9.8, "upper_mark_eV": -2.1}, "O 2p": {"electrons_per_atom": 4.3, "centre_eV": -3.02, "lower_mark_eV": -7.8, "upper_mark_eV": -0.6}, "N 2p": {"electrons_per_atom": 1.9, "centre_eV": -7.32, "lower_mark_eV": -9.1, "upper_mark_eV": -6.1}}, "shares_within_0.3_eV_of_the_valence_band_top_percent": {"C 2p": 58, "O 2p": 38, "H 1s": 3, "the rest": 1}, "shares_within_0.3_eV_of_the_conduction_band_bottom_percent": {"O 2p": 45, "N 2p": 27, "C 2p": 24, "H 1s": 1, "the rest": 3}, "shares_of_the_highest_filled_state_percent": {"C 2p": 62, "O 2p": 33, "H 1s": 4, "the rest": 1}, "shares_of_the_lowest_empty_state_percent": {"O 2p": 43, "C 2p": 28, "N 2p": 25, "H 1s": 1, "the rest": 3}}, "structure": {"cell": {"a": 7.724, "b": 8.078, "c": 8.551, "alpha": 82.75, "beta": 63.09, "gamma": 62.12}, "sites": [["C", "2i", 0.0408, 0.2582, 0.2056], ["C", "2i", 0.0265, 0.2552, 0.9265], ["C", "2i", 0.0716, 0.7248, 0.8906], ["C", "2i", 0.0536, 0.7406, 0.5989], ["C", "2i", 0.2566, 0.2289, 0.1081], ["C", "2i", 0.2417, 0.2251, 0.8348], ["C", "2i", 0.3562, 0.2143, 0.9257], ["H", "2i", -0.0784, 0.8303, 0.5639], ["H", "2i", 0.1322, 0.5986, 0.5345], ["H", "2i", 0.1763, 0.7899, 0.5465], ["H", "2i", 0.3469, 0.2181, 0.1788], ["H", "2i", 0.5219, 0.1959, 0.8515], ["O", "2i", 0.0368, 0.8897, 0.2419], ["O", "2i", 0.2606, 0.5944, 0.1451], ["O", "2i", 0.2318, 0.2837, 0.5686], ["O", "2i", 0.3435, 0.8009, 0.8402], ["O", "2i", 0.4257, 0.5625, 0.6796], ["O", "2i", 0.4509, 0.8765, 0.4314], ["N", "2i", 0.0994, 0.742, 0.1631], ["N", "2i", 0.2989, 0.6934, 0.7958], ["N", "2i", 0.349, 0.2094, 0.6427]], "relaxed_in": "r²SCAN+rVV10", "starting_structure": "a measured one from the Crystallography Open Database"}, "ground_state": {"method": "r²SCAN+rVV10", "program": "our DFT code", "energy_above_hull_meV_per_atom": 670, "magnetic_order": "none"}, "notes_on_the_results": {"notes": ["The remaining notes are on the crystal's structure and ground state.", "Its volume ends 9% smaller than in the measured structure from which it began. The calculation leaves out thermal and zero-point expansion."]}, "run_times": {"this_property": ["Our DFT code, r²SCAN+rVV10 single point with density of states (42 atoms, 4×4×4 k-mesh, 576-point k-mesh for the density of states): 81 s on 16 vCPUs (AMD EPYC)."]}}